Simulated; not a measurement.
{"formula": "Y2FeRuO7", "space_group": "Imma", "property": "phonon spectrum", "method": {"name": "harmonic phonons by finite displacements in r²SCAN+U", "program": "The DFT code for the forces and phonopy 4.13 for the dynamical matrices, with our own scripts for the force constants, their interpolation and the sums", "known_error": "In our tests on crystals that r²SCAN makes magnetic metals, the highest optical frequency at Γ, without any longitudinal shift, was typically 4% from the measured one and at worst 19% (12 crystals), but it gave a stable ferromagnet (hcp Co) a large imaginary mode in two programs. Those tests had phonopy's usual interpolation, and not this one, which hasn't been tested against measurement. It's least sure for the softest sound waves, which it can make too stiff or too soft, and so for the displacements, above all in layers, chains or molecules."}, "notes": ["The force constants are from frozen waves at 5 distinct wavevectors, on a superlattice that is at least 14 Å across.", "The electrons are smeared by 0.15 eV, which weakens any anomaly that comes from the Fermi surface.", "The sums over the modes are given whether or not the crystal survives to each temperature, and leave out anharmonicity, thermal expansion, the electrons' part and the spins' part.", "The forces are those of its calculated ferrimagnetic order at 0 K.", "The k-points can move a metal's low modes far: in our tests a denser mesh raised one by half in one metal, and made a large imaginary one real in another.", "An instability that the Fermi surface causes between the calculated wavevectors could be missed, as could a weak one to a uniform strain.", "The Debye temperature is that of a Debye spectrum with the same mean frequency, and can lie far from the usual one, which rests on the sound waves.", "Wavevectors q are in the reciprocal axes of the conventional cell.", "The remaining notes are on the crystal's structure and ground state.", "r²SCAN+U can choose the wrong magnetic order, or give one to a crystal that really has none."], "caution": "Some of these results are doubtful; see the notes after them.", "values": {"has_imaginary_modes": false, "highest_frequency_cm-1": 763, "optical_frequencies_at_gamma_cm-1": [72, 72, 74, 107, 110, 113, 126, 127, 157, 169, 173, 174, 179, 180, 200, 208, 220, 226, 229, 242, 243, 265, 275, 276, 276, 280, 302, 303, 305, 317, 327, 328, 329, 334, 339, 353, 364, 404, 417, 417, 421, 427, 427, 430, 448, 453, 483, 486, 489, 489, 538, 550, 565, 571, 579, 589, 602, 616, 642, 649, 694, 711, 749], "frequencies_at_zone_boundary_cm-1": {"q = (0, 1/2, 1/2)": [74, 82, 83, 94, 97, 113, 119, 126, 132, 141, 158, 164, 172, 172, 185, 186, 190, 197, 199, 212, 220, 223, 227, 247, 250, 259, 269, 272, 291, 304, 307, 318, 320, 324, 328, 332, 363, 376, 377, 397, 398, 401, 406, 413, 422, 429, 444, 459, 462, 464, 468, 489, 535, 544, 546, 569, 570, 581, 606, 610, 647, 662, 666, 705, 736, 740], "q = (1/2, 0, 1/2)": [74, 83, 85, 90, 91, 107, 122, 126, 130, 156, 157, 170, 173, 176, 180, 187, 192, 199, 214, 222, 226, 229, 229, 231, 245, 267, 272, 284, 294, 304, 308, 315, 316, 320, 330, 341, 351, 351, 376, 382, 393, 398, 405, 410, 414, 439, 444, 446, 449, 467, 474, 524, 534, 536, 541, 564, 579, 592, 596, 622, 636, 643, 651, 716, 725, 755], "q = (0, 0, 1)": [79, 86, 98, 101, 101, 102, 111, 116, 142, 157, 159, 166, 168, 174, 180, 195, 200, 206, 207, 209, 211, 217, 222, 248, 261, 266, 275, 275, 279, 287, 303, 307, 320, 329, 346, 358, 361, 363, 376, 381, 393, 395, 397, 416, 423, 430, 439, 444, 462, 467, 478, 485, 517, 535, 564, 569, 572, 575, 607, 628, 633, 650, 688, 698, 726, 763], "q = (1/2, 1/2, 0)": [84, 84, 99, 99, 107, 107, 117, 117, 148, 148, 172, 172, 180, 180, 181, 181, 198, 198, 210, 210, 222, 222, 234, 234, 257, 257, 276, 276, 290, 290, 306, 306, 328, 328, 334, 334, 358, 358, 383, 383, 391, 391, 415, 415, 423, 423, 444, 444, 459, 459, 479, 479, 538, 538, 568, 568, 577, 577, 608, 608, 657, 657, 685, 685, 742, 742]}, "dispersion_cm-1": {"(ζ, 0, 0)": {"ζ = 0": [0, 0, 0, 72, 72, 74, 107, 110, 113, 126, 127, 157, 169, 173, 174, 179, 180, 200, 208, 220, 226, 229, 242, 243, 265, 275, 276, 276, 280, 302, 303, 305, 317, 327, 328, 329, 334, 339, 353, 364, 404, 417, 417, 421, 427, 427, 430, 448, 453, 483, 486, 489, 489, 538, 550, 565, 571, 579, 589, 602, 616, 642, 649, 694, 711, 749], "ζ = 1/2*": [75, 81, 86, 88, 99, 110, 114, 129, 145, 148, 154, 163, 171, 173, 175, 190, 191, 208, 217, 220, 222, 231, 234, 237, 246, 268, 272, 281, 286, 305, 310, 315, 316, 323, 326, 346, 351, 351, 368, 385, 395, 403, 408, 409, 418, 426, 438, 443, 451, 471, 482, 526, 529, 529, 541, 572, 574, 593, 603, 610, 634, 643, 653, 703, 730, 756], "ζ = 1": [79, 86, 98, 101, 101, 102, 111, 116, 142, 157, 159, 166, 168, 174, 180, 195, 200, 206, 207, 209, 211, 217, 222, 248, 261, 266, 275, 275, 279, 287, 303, 307, 320, 329, 346, 358, 361, 363, 376, 381, 393, 395, 397, 416, 423, 430, 439, 444, 462, 467, 478, 485, 517, 535, 564, 569, 572, 575, 607, 628, 633, 650, 688, 698, 726, 763]}, "(0, ζ, 0)": {"ζ = 0": [0, 0, 0, 72, 72, 74, 107, 110, 113, 126, 127, 157, 169, 173, 174, 179, 180, 200, 208, 220, 226, 229, 242, 243, 265, 275, 276, 276, 280, 302, 303, 305, 317, 327, 328, 329, 334, 339, 353, 364, 404, 417, 417, 421, 427, 427, 430, 448, 453, 483, 486, 489, 489, 538, 550, 565, 571, 579, 589, 602, 616, 642, 649, 694, 711, 749], "ζ = 1/2*": [76, 82, 83, 89, 102, 108, 111, 128, 131, 147, 163, 165, 168, 173, 175, 183, 186, 200, 207, 212, 220, 229, 239, 245, 253, 263, 269, 278, 284, 284, 313, 317, 320, 329, 335, 337, 357, 373, 384, 388, 398, 406, 412, 416, 421, 425, 445, 450, 456, 469, 478, 484, 522, 532, 560, 569, 570, 572, 604, 620, 644, 652, 666, 708, 737, 738], "ζ = 1": [79, 86, 98, 101, 101, 102, 111, 116, 142, 157, 159, 166, 168, 174, 180, 195, 200, 206, 207, 209, 211, 217, 222, 248, 261, 266, 275, 275, 279, 287, 303, 307, 320, 329, 346, 358, 361, 363, 376, 381, 393, 395, 397, 416, 423, 430, 439, 444, 462, 467, 478, 485, 517, 535, 564, 569, 572, 575, 607, 628, 633, 650, 688, 698, 726, 763]}, "(0, 0, ζ)": {"ζ = 0": [0, 0, 0, 72, 72, 74, 107, 110, 113, 126, 127, 157, 169, 173, 174, 179, 180, 200, 208, 220, 226, 229, 242, 243, 265, 275, 276, 276, 280, 302, 303, 305, 317, 327, 328, 329, 334, 339, 353, 364, 404, 417, 417, 421, 427, 427, 430, 448, 453, 483, 486, 489, 489, 538, 550, 565, 571, 579, 589, 602, 616, 642, 649, 694, 711, 749], "ζ = 1/2*": [60, 64, 80, 81, 84, 108, 115, 117, 129, 133, 149, 161, 167, 174, 176, 192, 196, 197, 199, 212, 220, 220, 244, 253, 257, 265, 268, 280, 293, 294, 297, 312, 322, 326, 338, 339, 347, 360, 361, 390, 400, 409, 413, 413, 418, 431, 435, 443, 461, 470, 478, 493, 520, 537, 554, 568, 572, 577, 604, 608, 623, 637, 653, 712, 718, 756], "ζ = 1": [79, 86, 98, 101, 101, 102, 111, 116, 142, 157, 159, 166, 168, 174, 180, 195, 200, 206, 207, 209, 211, 217, 222, 248, 261, 266, 275, 275, 279, 287, 303, 307, 320, 329, 346, 358, 361, 363, 376, 381, 393, 395, 397, 416, 423, 430, 439, 444, 462, 467, 478, 485, 517, 535, 564, 569, 572, 575, 607, 628, 633, 650, 688, 698, 726, 763]}}, "density_of_states": {"bin_width_cm-1": 40, "percent_of_modes": [0, 2, 8, 6, 10, 9, 7, 8, 7, 6, 8, 7, 2, 4, 6, 3, 4, 2, 3, 0]}, "mean_frequency_cm-1": 346, "mean_frequency_by_element_cm-1": {"Y": 163, "Fe": 240, "Ru": 256, "O": 426}, "debye_temperature_of_the_mean_frequency_K": 664, "widest_gap_cm-1": 0, "zero_point_energy_meV_per_atom": 64.3, "vibrational_free_energy_meV_per_atom": {"50 K": 64, "100 K": 63, "200 K": 54, "298 K": 38, "600 K": -49, "1000 K": -219}, "vibrational_entropy_J_per_K_mol_atoms": {"50 K": 1.1, "100 K": 4.4, "200 K": 12.4, "298 K": 19.4, "600 K": 34.6, "1000 K": 46.7}, "isochoric_heat_capacity_J_per_K_mol_atoms": {"50 K": 2.6, "100 K": 7.7, "200 K": 15.4, "298 K": 19.4, "600 K": 23.3, "1000 K": 24.3}, "isochoric_specific_heat_at_298_K_J_per_g_K": 0.478, "mean_on_site_force_constant_N_per_m": {"Y": 190, "Fe": 219, "Ru": 519, "O": 196}, "rms_displacement_along_one_axis_at_298_K_Å": {"Y": 0.079, "Fe": 0.063, "Ru": 0.053, "O": 0.074}, "rms_displacement_along_one_axis_at_0_K_Å": {"Y": 0.039, "Fe": 0.038, "Ru": 0.03, "O": 0.055}, "rms_displacement_by_axis_at_298_K_Å": {"Y": {"a": 0.077, "b": 0.08, "c": 0.079}, "Fe": {"a": 0.064, "b": 0.063, "c": 0.063}, "Ru": {"a": 0.052, "b": 0.055, "c": 0.053}, "O": {"a": 0.075, "b": 0.074, "c": 0.074}}}, "structure": {"cell": {"a": 7.118, "b": 7.208, "c": 10.143}, "sites": [["Y", "4a", 0, 0, 0], ["Y", "4c", 0.25, 0.25, 0.25], ["Fe", "4d", 0.25, 0.25, 0.75], ["Ru", "4b", 0, 0, 0.5], ["O", "4e", 0, 0.25, 0.1264], ["O", "4e", 0, 0.25, 0.4199], ["O", "4e", 0, 0.25, 0.84], ["O", "16j", 0.2019, 0.0368, 0.625]], "relaxed_in": "r²SCAN+U (U = 2.5 eV on Fe)", "starting_structure": "a guess, made by putting other elements into another crystal's structure, and relaxing or resizing it with learned potentials"}, "ground_state": {"method": "r²SCAN+U", "program": "dft", "energy_above_hull_meV_per_atom": 0, "magnetic_order": "ferrimagnetic"}, "notes_on_the_results": {"notes": ["For the interpolation, each force constant is shared among its pair's periodic images, with weights that fall as the seventh power of their distance, and the shares are then adjusted to meet Born and Huang's conditions of rotational invariance and zero stress. That leaves the modes at the superlattice's own wavevectors as they were calculated.", "The zone's boundary is listed only where a wave doubles the cell. The softest mode there has 99% of its kinetic energy on Y. Y moves furthest.", "The spectrum has no gap wider than 6 cm⁻¹.", "It's calculated as a metal, without LO–TO splitting, so if the real crystal has a gap, the top of each band of modes may be too low.", "The dispersion's lines are in the reciprocal axes of the conventional cell, and run from Γ up to the wave that doubles the primitive cell. A point with * is interpolated, which is least sure for the lowest branches, and can make a real mode imaginary, or an imaginary one real.", "The remaining notes are on the crystal's structure and ground state.", "The crystal comes out as a metal with its U, which suits insulators: a U favours moments, and an order of charges or orbitals that would open a gap can be missed.", "The ground state leaves out spin–orbit coupling, which is strong on Ru, and can change or remove the moments, and with them the order and any gap."]}, "run_times": {"this_property": ["r²SCAN+U single point, 94 runs (spin-polarised): from 33 s (22 atoms, 6×6×6 k-mesh) to 6.5 min (44 atoms, 108 k-points) on 16 vCPUs, summing to 4.7 h.", "phonopy, phonon spectrum and thermal properties from given force constants (22 atoms): 2 s on 4 vCPUs (AMD EPYC).", "phonopy, phonon spectrum and thermal properties from given force constants (22 atoms): 9 s on 1 vCPU (Intel Xeon).", "phonopy, phonon density of states from given force constants (22 atoms): 3 s on 1 vCPU (Intel Xeon).", "phonopy, phonon dispersion from given force constants (22 atoms): 1 s on 1 vCPU (Intel Xeon).", "Together these used 76 vCPU-hours."]}}